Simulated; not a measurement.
{"formula": "BaSrMg2", "space_group": "Cm", "property": "Bader charges", "method": {"name": "r²SCAN, with Bader's analysis of the density", "program": "our DFT code", "known_error": "In our tests on over 100 crystals, our DFT code's and VASP's mean charges of an element differed by 0.01 e in the median, and by about 0.3 e at most, in perchlorates, where our DFT code's match a calculation with all the electrons."}, "notes": ["Sites are numbered by element in the order of the structure's list, and are given only where an element's atoms differ by 0.05 e or more.", "A Bader charge is not an oxidation state: in a salt it's usually smaller, and in an alloy it also counts how the atoms share the space.", "Our own script averages the atoms' charges, and gives any maximum of the density on a bond between two like atoms of a non-metal or metalloid to those atoms.", "Electrons between the atoms, as in an electride, count as an atom's unless the density has a maximum there."], "caution": "The crystal's structure or ground state is in some doubt; see the notes after the results.", "structure": {"cell": {"a": 13.621, "b": 4.024, "c": 6.215, "beta": 113.56}, "sites": [["Ba", "2a", 0, 0, 0], ["Sr", "2a", 0.1988, 0, 0.6722], ["Mg", "2a", 0.4433, 0, 0.4524], ["Mg", "2a", 0.7595, 0, 0.2281]], "relaxed_in": "r²SCAN", "starting_structure": "a calculated one from the Alexandria database"}, "values": {"mean_charges_e": {"Ba": 0.81, "Sr": 1.1, "Mg": -0.95}, "charges_of_unlike_sites_e": {"Mg1": -0.99, "Mg2": -0.92}, "mean_basin_volumes_Å3": {"Ba": 37.3, "Sr": 28.0, "Mg": 45.4}}, "ground_state": {"method": "r²SCAN", "program": "our DFT code", "energy_above_hull_meV_per_atom": 72, "magnetic_order": "none"}, "notes_on_the_results": {"notes": ["The remaining notes are on the crystal's structure and ground state.", "Another structure of this formula, one from Alexandria in space group Fm-3m, lies 34 meV per atom below the crystal."]}, "run_times": {"this_property": ["Our DFT code, r²SCAN single point with Bader charges (4 atoms, 1,536 k-points): 21 s on 16 vCPUs (Intel Xeon)."]}}